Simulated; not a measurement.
{"material": "amorphous Nb₀.₆Hf₀.₄O₁.₄N₀.₆ on GaN", "family": "amorphous insulators on GaN and silicon carbide", "design": {"channel": "GaN", "host": "Nb", "guest": "Hf", "share": 0.4, "nitrogen": 0.3}, "what": "one periodic stack of amorphous Nb₀.₆Hf₀.₄O₁.₄N₀.₆ and GaN(0001), with two interfaces", "formula": "Ga120Hf14Nb21H18N143O55", "method": "Quenched from the melt with the learned potential PET-MAD, and partly relaxed in r²SCAN with the channel's inner planes held. The barriers use this stack's line-up, HSE06 edges for the channel, and dielectric-dependent PBE0 edges for the vibrating glass. The channel is two mirrored halves, whose backs are capped with hydrogen and face each other across a gap.", "check_against_measurements": {"summary": "Barriers for holes were compared with 18 photoemission values from three groups, mostly of simple oxides on GaN. A change of insulator within one group's values was 0.63 eV off, against 1.03 eV for predicting no change, but among the metal oxides alone it was hardly better than predicting no change. Barriers for electrons failed the same check (1.6 eV off, no better than no change), and oxynitrides, the interface's own dipole and the other properties are unchecked.", "properties": {"barrier for holes": {"bar": "missed, with an error in a change of 0.63 eV, where 0.5 was allowed and predicting no change gives 1.03", "least_change_taken_as_resolved": "0.65 eV"}}, "failed": {"barrier for electrons": "an error in a change of 1.63 eV, against a bar of 0.50 and 1.60 for predicting no change"}}, "known_limit": "Against 12 measured cases on GaN and SiC, ten of this method's conduction edges were within about 0.8 eV, as often high as low. MgO's was about 3 eV too low, and that of an oxide of Al and Ti 1.5 eV too high. So a change in the barrier for electrons between insulators was no better than predicting none.", "caveats": ["By our own rule, a cell is partly crystallised if its cations' strongest Bragg peak is over half a perfect crystal's. Glassy ones have 0.15 to 0.4 of it, and some lie between.", "The hybrid's gaps of these glasses can miss those of real films by about 2 eV either way. Silica's is 9.9 eV against a measured 8.9 (Afanas'ev and Stesmans, 2000), and MgO's barriers on GaN are 2.3 eV for holes and 0.1 for electrons, against a measured 1.2 and 2.8 (Supardan and colleagues, 2019)."], "quench_ps": 13.8, "partly_crystallised": false, "strongest_bragg_peak_of_the_cations": 0.364, "barriers_ev": {"electrons": 0.179, "holes": 0.076}, "r2scan_gap_at_one_k_point_ev": 2.312, "largest_force_left_ev_angstrom": 0.348, "structure_from_learned_potential": {"lattice_angstrom": [[9.567, 5.524, 0.0], [-9.567, 5.524, 0.0], [0.0, 0.0, 44.229]], "sites_fractional": [["Ga", 0.9986, 0.5024, 0.6351], ["Ga", 0.1675, 0.8379, 0.6307], ["Ga", 0.9939, 0.0031, 0.635], ["Ga", 0.1658, 0.3376, 0.634], ["Ga", 0.3325, 0.6697, 0.6338], ["Ga", 0.3343, 0.1693, 0.635], ["Ga", 0.4986, 0.4999, 0.638], ["Ga", 0.6639, 0.8352, 0.6352], ["Ga", 0.4997, 0.0057, 0.6312], ["Ga", 0.668, 0.3404, 0.6351], ["Ga", 0.8351, 0.671, 0.6342], ["Ga", 0.832, 0.1691, 0.6343], ["N", 0.1641, 0.6672, 0.6198], ["N", 0.3332, 0.0059, 0.6183], ["N", 0.1655, 0.1687, 0.6214], ["N", 0.335, 0.5026, 0.6209], ["N", 0.4997, 0.8361, 0.6189], ["N", 0.5001, 0.3367, 0.6206], ["N", 0.6651, 0.6675, 0.6214], ["N", 0.8283, 0.0016, 0.6197], ["N", 0.6691, 0.1747, 0.6194], ["N", 0.8341, 0.5042, 0.6201], ["N", 0.9979, 0.838, 0.6189], ["N", 0.9987, 0.3365, 0.6196], ["Ga", 0.1661, 0.6658, 0.5755], ["Ga", 0.3336, 0.0015, 0.5747], ["Ga", 0.1665, 0.1666, 0.5763], ["Ga", 0.3344, 0.5003, 0.5762], ["Ga", 0.5005, 0.8334, 0.5753], ["Ga", 0.5004, 0.3342, 0.5763], ["Ga", 0.666, 0.6664, 0.5766], ["Ga", 0.8324, 0.9999, 0.5757], ["Ga", 0.6679, 0.1685, 0.5755], ["Ga", 0.8335, 0.5004, 0.5758], ["Ga", 0.9988, 0.8338, 0.5753], ["Ga", 0.9996, 0.3338, 0.5757], ["N", 0.0, 0.5, 0.5612], ["N", 0.1667, 0.8333, 0.5612], ["N", 0.0, 0.0, 0.5612], ["N", 0.1667, 0.3333, 0.5612], ["N", 0.3333, 0.6667, 0.5612], ["N", 0.3333, 0.1667, 0.5612], ["N", 0.5, 0.5, 0.5612], ["N", 0.6667, 0.8333, 0.5612], ["N", 0.5, 0.0, 0.5612], ["N", 0.6667, 0.3333, 0.5612], ["N", 0.8333, 0.6667, 0.5612], ["N", 0.8333, 0.1667, 0.5612], ["Ga", 0.0, 0.5, 0.5169], ["Ga", 0.1667, 0.8333, 0.5169], ["Ga", 0.0, 0.0, 0.5169], ["Ga", 0.1667, 0.3333, 0.5169], ["Ga", 0.3333, 0.6667, 0.5169], ["Ga", 0.3333, 0.1667, 0.5169], ["Ga", 0.5, 0.5, 0.5169], ["Ga", 0.6667, 0.8333, 0.5169], ["Ga", 0.5, 0.0, 0.5169], ["Ga", 0.6667, 0.3333, 0.5169], ["Ga", 0.8333, 0.6667, 0.5169], ["Ga", 0.8333, 0.1667, 0.5169], ["N", 0.1667, 0.6667, 0.5025], ["N", 0.3333, 1.0, 0.5025], ["N", 0.1667, 0.1667, 0.5025], ["N", 0.3333, 0.5, 0.5025], ["N", 0.5, 0.8333, 0.5025], ["N", 0.5, 0.3333, 0.5025], ["N", 0.6667, 0.6667, 0.5025], ["N", 0.8333, 1.0, 0.5025], ["N", 0.6667, 0.1667, 0.5025], ["N", 0.8333, 0.5, 0.5025], ["N", 0.0, 0.8333, 0.5025], ["N", 1.0, 0.3333, 0.5025], ["Ga", 0.1667, 0.6667, 0.4582], ["Ga", 0.3333, 1.0, 0.4582], ["Ga", 0.1667, 0.1667, 0.4582], ["Ga", 0.3333, 0.5, 0.4582], ["Ga", 0.5, 0.8333, 0.4582], ["Ga", 0.5, 0.3333, 0.4582], ["Ga", 0.6667, 0.6667, 0.4582], ["Ga", 0.8333, 1.0, 0.4582], ["Ga", 0.6667, 0.1667, 0.4582], ["Ga", 0.8333, 0.5, 0.4582], ["Ga", 0.0, 0.8333, 0.4582], ["Ga", 1.0, 0.3333, 0.4582], ["N", 0.0, 0.5, 0.4437], ["N", 0.1667, 0.8333, 0.4437], ["N", 0.0, 0.0, 0.4437], ["N", 0.1667, 0.3333, 0.4437], ["N", 0.3333, 0.6667, 0.4437], ["N", 0.3333, 0.1667, 0.4437], ["N", 0.5, 0.5, 0.4437], ["N", 0.6667, 0.8333, 0.4437], ["N", 0.5, 0.0, 0.4437], ["N", 0.6667, 0.3333, 0.4437], ["N", 0.8333, 0.6667, 0.4437], ["N", 0.8333, 0.1667, 0.4437], ["Ga", 0.0, 0.5, 0.3995], ["Ga", 0.1667, 0.8333, 0.3995], ["Ga", 0.0, 0.0, 0.3995], ["Ga", 0.1667, 0.3333, 0.3995], ["Ga", 0.3333, 0.6667, 0.3995], ["Ga", 0.3333, 0.1667, 0.3995], ["Ga", 0.5, 0.5, 0.3995], ["Ga", 0.6667, 0.8333, 0.3995], ["Ga", 0.5, 0.0, 0.3995], ["Ga", 0.6667, 0.3333, 0.3995], ["Ga", 0.8333, 0.6667, 0.3995], ["Ga", 0.8333, 0.1667, 0.3995], ["N", 0.1667, 0.6667, 0.385], ["N", 0.3333, 1.0, 0.385], ["N", 0.1667, 0.1667, 0.385], ["N", 0.3333, 0.5, 0.385], ["N", 0.5, 0.8333, 0.385], ["N", 0.5, 0.3333, 0.385], ["N", 0.6667, 0.6667, 0.385], ["N", 0.8333, 1.0, 0.385], ["N", 0.6667, 0.1667, 0.385], ["N", 0.8333, 0.5, 0.385], ["N", 0.0, 0.8333, 0.385], ["N", 1.0, 0.3333, 0.385], ["H", 0.3333, 1.0, 0.3619], ["H", 0.1667, 0.1667, 0.3619], ["H", 0.3333, 0.5, 0.3619], ["H", 0.5, 0.8333, 0.3619], ["H", 0.6667, 0.6667, 0.3619], ["H", 0.6667, 0.1667, 0.3619], ["H", 0.8333, 0.5, 0.3619], ["H", 0.0, 0.8333, 0.3619], ["H", 1.0, 0.3333, 0.3619], ["Ga", 0.0032, 0.498, 0.9975], ["Ga", 0.1625, 0.8329, 0.0018], ["Ga", 0.0002, 0.9983, 0.9999], ["Ga", 0.1617, 0.3309, 0.9986], ["Ga", 0.3339, 0.6703, 0.9998], ["Ga", 0.33, 0.17, 0.0012], ["Ga", 0.5012, 0.503, 0.0007], ["Ga", 0.6623, 0.834, 0.0027], ["Ga", 0.4994, 0.0015, 0.9997], ["Ga", 0.6618, 0.3318, 0.9974], ["Ga", 0.8318, 0.6666, 0.0021], ["Ga", 0.8336, 0.1692, 0.0013], ["N", 0.1644, 0.6656, 0.0145], ["N", 0.3318, 0.0014, 0.0138], ["N", 0.1633, 0.1674, 0.0147], ["N", 0.3305, 0.5, 0.0128], ["N", 0.4968, 0.8359, 0.0157], ["N", 0.4991, 0.3356, 0.0145], ["N", 0.6656, 0.6685, 0.0157], ["N", 0.8338, 0.0001, 0.0149], ["N", 0.6646, 0.168, 0.014], ["N", 0.8332, 0.4963, 0.0121], ["N", 0.9981, 0.8334, 0.0159], ["N", 0.0008, 0.3356, 0.0147], ["Ga", 0.166, 0.6658, 0.0585], ["Ga", 0.3335, 0.0001, 0.0586], ["Ga", 0.1659, 0.1669, 0.0587], ["Ga", 0.3326, 0.4998, 0.058], ["Ga", 0.4993, 0.8338, 0.0593], ["Ga", 0.5006, 0.3338, 0.0586], ["Ga", 0.6666, 0.6669, 0.0594], ["Ga", 0.8341, 0.0002, 0.0588], ["Ga", 0.6663, 0.167, 0.0583], ["Ga", 0.8336, 0.4985, 0.0577], ["Ga", 0.9999, 0.8339, 0.0594], ["Ga", 0.0007, 0.3342, 0.0586], ["N", 0.0, 0.5, 0.0732], ["N", 0.1667, 0.8333, 0.0732], ["N", 0.0, 0.0, 0.0732], ["N", 0.1667, 0.3333, 0.0732], ["N", 0.3333, 0.6667, 0.0732], ["N", 0.3333, 0.1667, 0.0732], ["N", 0.5, 0.5, 0.0732], ["N", 0.6667, 0.8333, 0.0732], ["N", 0.5, 0.0, 0.0732], ["N", 0.6667, 0.3333, 0.0732], ["N", 0.8333, 0.6667, 0.0732], ["N", 0.8333, 0.1667, 0.0732], ["Ga", 0.0, 0.5, 0.1174], ["Ga", 0.1667, 0.8333, 0.1174], ["Ga", 0.0, 0.0, 0.1174], ["Ga", 0.1667, 0.3333, 0.1174], ["Ga", 0.3333, 0.6667, 0.1174], ["Ga", 0.3333, 0.1667, 0.1174], ["Ga", 0.5, 0.5, 0.1174], ["Ga", 0.6667, 0.8333, 0.1174], ["Ga", 0.5, 0.0, 0.1174], ["Ga", 0.6667, 0.3333, 0.1174], ["Ga", 0.8333, 0.6667, 0.1174], ["Ga", 0.8333, 0.1667, 0.1174], ["N", 0.1667, 0.6667, 0.1319], ["N", 0.3333, 1.0, 0.1319], ["N", 0.1667, 0.1667, 0.1319], ["N", 0.3333, 0.5, 0.1319], ["N", 0.5, 0.8333, 0.1319], ["N", 0.5, 0.3333, 0.1319], ["N", 0.6667, 0.6667, 0.1319], ["N", 0.8333, 1.0, 0.1319], ["N", 0.6667, 0.1667, 0.1319], ["N", 0.8333, 0.5, 0.1319], ["N", 0.0, 0.8333, 0.1319], ["N", 1.0, 0.3333, 0.1319], ["Ga", 0.1667, 0.6667, 0.1762], ["Ga", 0.3333, 1.0, 0.1762], ["Ga", 0.1667, 0.1667, 0.1762], ["Ga", 0.3333, 0.5, 0.1762], ["Ga", 0.5, 0.8333, 0.1762], ["Ga", 0.5, 0.3333, 0.1762], ["Ga", 0.6667, 0.6667, 0.1762], ["Ga", 0.8333, 1.0, 0.1762], ["Ga", 0.6667, 0.1667, 0.1762], ["Ga", 0.8333, 0.5, 0.1762], ["Ga", 0.0, 0.8333, 0.1762], ["Ga", 1.0, 0.3333, 0.1762], ["N", 0.0, 0.5, 0.1906], ["N", 0.1667, 0.8333, 0.1906], ["N", 0.0, 0.0, 0.1906], ["N", 0.1667, 0.3333, 0.1906], ["N", 0.3333, 0.6667, 0.1906], ["N", 0.3333, 0.1667, 0.1906], ["N", 0.5, 0.5, 0.1906], ["N", 0.6667, 0.8333, 0.1906], ["N", 0.5, 0.0, 0.1906], ["N", 0.6667, 0.3333, 0.1906], ["N", 0.8333, 0.6667, 0.1906], ["N", 0.8333, 0.1667, 0.1906], ["Ga", 0.0, 0.5, 0.2349], ["Ga", 0.1667, 0.8333, 0.2349], ["Ga", 0.0, 0.0, 0.2349], ["Ga", 0.1667, 0.3333, 0.2349], ["Ga", 0.3333, 0.6667, 0.2349], ["Ga", 0.3333, 0.1667, 0.2349], ["Ga", 0.5, 0.5, 0.2349], ["Ga", 0.6667, 0.8333, 0.2349], ["Ga", 0.5, 0.0, 0.2349], ["Ga", 0.6667, 0.3333, 0.2349], ["Ga", 0.8333, 0.6667, 0.2349], ["Ga", 0.8333, 0.1667, 0.2349], ["N", 0.1667, 0.6667, 0.2494], ["N", 0.3333, 1.0, 0.2494], ["N", 0.1667, 0.1667, 0.2494], ["N", 0.3333, 0.5, 0.2494], ["N", 0.5, 0.8333, 0.2494], ["N", 0.5, 0.3333, 0.2494], ["N", 0.6667, 0.6667, 0.2494], ["N", 0.8333, 1.0, 0.2494], ["N", 0.6667, 0.1667, 0.2494], ["N", 0.8333, 0.5, 0.2494], ["N", 0.0, 0.8333, 0.2494], ["N", 1.0, 0.3333, 0.2494], ["H", 0.3333, 1.0, 0.2724], ["H", 0.1667, 0.1667, 0.2724], ["H", 0.3333, 0.5, 0.2724], ["H", 0.5, 0.8333, 0.2724], ["H", 0.6667, 0.6667, 0.2724], ["H", 0.6667, 0.1667, 0.2724], ["H", 0.8333, 0.5, 0.2724], ["H", 0.0, 0.8333, 0.2724], ["H", 1.0, 0.3333, 0.2724], ["N", 0.5388, 0.2178, 0.7355], ["O", 0.3039, 0.1242, 0.9039], ["Hf", 0.0309, 0.5122, 0.7839], ["Nb", 0.4464, 0.3191, 0.708], ["N", 0.3377, 0.1595, 0.8449], ["Hf", 0.1656, 0.1581, 0.9279], ["O", 0.8816, 0.3164, 0.9022], ["N", 0.9567, 0.8157, 0.7851], ["N", 0.0416, 0.0082, 0.842], ["O", 0.6476, 0.858, 0.9613], ["N", 0.3133, 0.9783, 0.7861], ["Nb", 0.0285, 0.8678, 0.6938], ["O", 0.5332, 0.5367, 0.9595], ["O", 0.9819, 0.4884, 0.6779], ["O", 0.127, 0.5129, 0.7324], ["O", 0.5033, 0.6987, 0.9086], ["N", 0.9575, 0.9791, 0.6774], ["N", 0.7761, 0.801, 0.7304], ["N", 0.1944, 0.8511, 0.85], ["Nb", 0.6518, 0.5669, 0.8294], ["O", 0.9882, 0.7327, 0.7277], ["N", 0.0535, 0.7261, 0.9057], ["N", 0.0035, 0.9883, 0.9563], ["O", 0.727, 0.2132, 0.8513], ["O", 0.6194, 0.3086, 0.9566], ["Hf", 0.8131, 0.9871, 0.7088], ["O", 0.5685, 0.2136, 0.8926], ["Hf", 0.6968, 0.3475, 0.7714], ["Hf", 0.5039, 0.0107, 0.7607], ["Nb", 0.9643, 0.8106, 0.9325], ["O", 0.1451, 0.3071, 0.9562], ["O", 0.1706, 0.7266, 0.7723], ["O", 0.2184, 0.355, 0.9017], ["Hf", 0.1231, 0.2244, 0.7637], ["Nb", 0.798, 0.6681, 0.7624], ["O", 0.3518, 0.8514, 0.9082], ["O", 0.8335, 0.3341, 0.7245], ["O", 0.4644, 0.9982, 0.8375], ["Nb", 0.5613, 0.794, 0.8218], ["Nb", 0.5338, 0.1775, 0.8471], ["O", 0.5292, 0.2429, 0.8044], ["N", 0.5012, 0.5967, 0.8415], ["O", 0.6796, 0.9923, 0.9084], ["Nb", 0.1286, 0.8856, 0.7622], ["O", 0.3433, 0.7009, 0.6746], ["Hf", 0.824, 0.0029, 0.9399], ["Hf", 0.8558, 0.5259, 0.7082], ["O", 0.3041, 0.3044, 0.7322], ["N", 0.7372, 0.9617, 0.837], ["Nb", 0.1016, 0.6581, 0.8698], ["O", 0.1663, 0.8655, 0.6716], ["Hf", 0.4694, 0.1598, 0.9339], ["Nb", 0.3285, 0.1712, 0.8023], ["Nb", 0.1743, 0.6828, 0.936], ["O", 0.8648, 0.6771, 0.6765], ["Nb", 0.9944, 0.3255, 0.6991], ["Nb", 0.2962, 0.6515, 0.7482], ["Hf", 0.8268, 0.1267, 0.8744], ["O", 0.2645, 0.5638, 0.7835], ["Nb", 0.6285, 0.6058, 0.9243], ["N", 0.0517, 0.5004, 0.9539], ["Hf", 0.8559, 0.1925, 0.8077], ["O", 0.4947, 0.0136, 0.9563], ["O", 0.9727, 0.1523, 0.9094], ["O", 0.3779, 0.7362, 0.8454], ["O", 0.1419, 0.3521, 0.6753], ["N", 0.348, 0.7201, 0.9581], ["O", 0.8337, 0.6815, 0.9607], ["O", 0.7473, 0.536, 0.9121], ["N", 0.503, 0.4905, 0.6815], ["O", 0.0555, 0.9697, 0.9022], ["O", 0.123, 0.6206, 0.8236], ["Hf", 0.6572, 0.1829, 0.7015], ["O", 0.356, 0.8466, 0.7306], ["O", 0.3574, 0.1947, 0.6773], ["O", 0.6423, 0.4122, 0.8516], ["N", 0.5067, 0.0193, 0.6735], ["O", 0.9879, 0.1788, 0.727], ["O", 0.0291, 0.3262, 0.7816], ["O", 0.9248, 0.0662, 0.7879], ["O", 0.6806, 0.1461, 0.7813], ["O", 0.459, 0.6609, 0.7292], ["O", 0.6742, 0.5285, 0.7243], ["O", 0.3188, 0.1741, 0.959], ["O", 0.6803, 0.3564, 0.678], ["O", 0.679, 0.7544, 0.7965], ["Nb", 0.8862, 0.9139, 0.8181], ["Nb", 0.6083, 0.6647, 0.7063], ["N", 0.1742, 0.5594, 0.898], ["O", 0.8491, 0.3791, 0.8038], ["O", 0.4945, 0.4763, 0.8978], ["O", 0.1535, 0.0696, 0.7781], ["N", 0.6429, 0.8241, 0.6795], ["Nb", 0.1781, 0.0009, 0.867], ["Hf", 0.371, 0.5456, 0.8807], ["Hf", 0.7627, 0.4, 0.887], ["O", 0.8512, 0.1709, 0.9604], ["O", 0.1464, 0.9879, 0.7261], ["O", 0.9697, 0.2334, 0.8449], ["N", 0.8741, 0.5341, 0.758], ["N", 0.4671, 0.8407, 0.7896], ["N", 0.8385, 0.1778, 0.6782], ["Nb", 0.4772, 0.8635, 0.6952], ["O", 0.2919, 0.314, 0.7936], ["O", 0.1279, 0.81, 0.9598], ["O", 0.79, 0.8017, 0.9167], ["Nb", 0.295, 0.809, 0.8146], ["Nb", 0.4905, 0.8517, 0.9302], ["Nb", 0.0602, 0.3704, 0.9227], ["N", 0.6598, 0.5123, 0.7876], ["N", 0.6354, 0.002, 0.725], ["O", 0.9204, 0.5295, 0.8611], ["O", 0.8125, 0.7283, 0.8417]]}, "structure_after_r2scan": {"lattice_angstrom": [[9.567, 5.524, 0.0], [-9.567, 5.524, 0.0], [0.0, 0.0, 44.229]], "sites_fractional": [["Ga", 0.0002, 0.498, 0.6357], ["Ga", 0.1683, 0.833, 0.6301], ["Ga", 0.9965, 0.9982, 0.6359], ["Ga", 0.168, 0.335, 0.6337], ["Ga", 0.3342, 0.6664, 0.6335], ["Ga", 0.3368, 0.1673, 0.6358], ["Ga", 0.5003, 0.4961, 0.6375], ["Ga", 0.6656, 0.8313, 0.6356], ["Ga", 0.501, 0.0016, 0.6324], ["Ga", 0.669, 0.3353, 0.6357], ["Ga", 0.8358, 0.6652, 0.6343], ["Ga", 0.8344, 0.1644, 0.635], ["N", 0.1655, 0.6624, 0.6196], ["N", 0.335, 0.0032, 0.619], ["N", 0.1677, 0.1655, 0.6217], ["N", 0.3371, 0.4999, 0.6205], ["N", 0.5017, 0.8335, 0.6191], ["N", 0.5021, 0.3328, 0.6206], ["N", 0.6668, 0.6643, 0.6214], ["N", 0.8312, 0.9975, 0.6201], ["N", 0.6704, 0.1704, 0.6201], ["N", 0.835, 0.499, 0.6203], ["N", 0.9987, 0.8333, 0.619], ["N", 0.9998, 0.3326, 0.6197], ["Ga", 0.1661, 0.6649, 0.5755], ["Ga", 0.3342, 0.0016, 0.5752], ["Ga", 0.1667, 0.166, 0.5766], ["Ga", 0.3345, 0.5, 0.5761], ["Ga", 0.5008, 0.8334, 0.5755], ["Ga", 0.5006, 0.3337, 0.5764], ["Ga", 0.6663, 0.6662, 0.5766], ["Ga", 0.8328, 0.9996, 0.5761], ["Ga", 0.668, 0.1681, 0.576], ["Ga", 0.8336, 0.4997, 0.5761], ["Ga", 0.9987, 0.8335, 0.5754], ["Ga", 0.9995, 0.3333, 0.5759], ["N", 0.0, 0.5, 0.5612], ["N", 0.1667, 0.8333, 0.5612], ["N", 0.0, 0.0, 0.5612], ["N", 0.1667, 0.3333, 0.5612], ["N", 0.3333, 0.6667, 0.5612], ["N", 0.3333, 0.1667, 0.5612], ["N", 0.5, 0.5, 0.5612], ["N", 0.6667, 0.8333, 0.5612], ["N", 0.5, 0.0, 0.5612], ["N", 0.6667, 0.3333, 0.5612], ["N", 0.8333, 0.6667, 0.5612], ["N", 0.8333, 0.1667, 0.5612], ["Ga", 0.0, 0.5, 0.5169], ["Ga", 0.1667, 0.8333, 0.5169], ["Ga", 0.0, 0.0, 0.5169], ["Ga", 0.1667, 0.3333, 0.5169], ["Ga", 0.3333, 0.6667, 0.5169], ["Ga", 0.3333, 0.1667, 0.5169], ["Ga", 0.5, 0.5, 0.5169], ["Ga", 0.6667, 0.8333, 0.5169], ["Ga", 0.5, 0.0, 0.5169], ["Ga", 0.6667, 0.3333, 0.5169], ["Ga", 0.8333, 0.6667, 0.5169], ["Ga", 0.8333, 0.1667, 0.5169], ["N", 0.1667, 0.6667, 0.5025], ["N", 0.3333, 1.0, 0.5025], ["N", 0.1667, 0.1667, 0.5025], ["N", 0.3333, 0.5, 0.5025], ["N", 0.5, 0.8333, 0.5025], ["N", 0.5, 0.3333, 0.5025], ["N", 0.6667, 0.6667, 0.5025], ["N", 0.8333, 1.0, 0.5025], ["N", 0.6667, 0.1667, 0.5025], ["N", 0.8333, 0.5, 0.5025], ["N", 0.0, 0.8333, 0.5025], ["N", 1.0, 0.3333, 0.5025], ["Ga", 0.1667, 0.6667, 0.4582], ["Ga", 0.3333, 1.0, 0.4582], ["Ga", 0.1667, 0.1667, 0.4582], ["Ga", 0.3333, 0.5, 0.4582], ["Ga", 0.5, 0.8333, 0.4582], ["Ga", 0.5, 0.3333, 0.4582], ["Ga", 0.6667, 0.6667, 0.4582], ["Ga", 0.8333, 1.0, 0.4582], ["Ga", 0.6667, 0.1667, 0.4582], ["Ga", 0.8333, 0.5, 0.4582], ["Ga", 0.0, 0.8333, 0.4582], ["Ga", 1.0, 0.3333, 0.4582], ["N", 0.0, 0.5, 0.4437], ["N", 0.1667, 0.8333, 0.4437], ["N", 0.0, 0.0, 0.4437], ["N", 0.1667, 0.3333, 0.4437], ["N", 0.3333, 0.6667, 0.4437], ["N", 0.3333, 0.1667, 0.4437], ["N", 0.5, 0.5, 0.4437], ["N", 0.6667, 0.8333, 0.4437], ["N", 0.5, 0.0, 0.4437], ["N", 0.6667, 0.3333, 0.4437], ["N", 0.8333, 0.6667, 0.4437], ["N", 0.8333, 0.1667, 0.4437], ["Ga", 0.0, 0.5, 0.3995], ["Ga", 0.1667, 0.8333, 0.3995], ["Ga", 0.0, 0.0, 0.3995], ["Ga", 0.1667, 0.3333, 0.3995], ["Ga", 0.3333, 0.6667, 0.3995], ["Ga", 0.3333, 0.1667, 0.3995], ["Ga", 0.5, 0.5, 0.3995], ["Ga", 0.6667, 0.8333, 0.3995], ["Ga", 0.5, 0.0, 0.3995], ["Ga", 0.6667, 0.3333, 0.3995], ["Ga", 0.8333, 0.6667, 0.3995], ["Ga", 0.8333, 0.1667, 0.3995], ["N", 0.1667, 0.6667, 0.385], ["N", 0.3333, 1.0, 0.385], ["N", 0.1667, 0.1667, 0.385], ["N", 0.3333, 0.5, 0.385], ["N", 0.5, 0.8333, 0.385], ["N", 0.5, 0.3333, 0.385], ["N", 0.6667, 0.6667, 0.385], ["N", 0.8333, 1.0, 0.385], ["N", 0.6667, 0.1667, 0.385], ["N", 0.8333, 0.5, 0.385], ["N", 0.0, 0.8333, 0.385], ["N", 1.0, 0.3333, 0.385], ["H", 0.3333, 1.0, 0.3619], ["H", 0.1667, 0.1667, 0.3619], ["H", 0.3333, 0.5, 0.3619], ["H", 0.5, 0.8333, 0.3619], ["H", 0.6667, 0.6667, 0.3619], ["H", 0.6667, 0.1667, 0.3619], ["H", 0.8333, 0.5, 0.3619], ["H", 0.0, 0.8333, 0.3619], ["H", 1.0, 0.3333, 0.3619], ["Ga", 0.0038, 0.4987, 0.9968], ["Ga", 0.1627, 0.832, 0.0008], ["Ga", 0.0023, 0.9981, 0.9994], ["Ga", 0.1626, 0.3307, 0.9984], ["Ga", 0.3339, 0.6699, 0.9992], ["Ga", 0.3311, 0.1715, 0.0005], ["Ga", 0.5019, 0.5024, 0.0002], ["Ga", 0.6624, 0.8332, 0.0029], ["Ga", 0.5007, 0.0008, 0.0004], ["Ga", 0.6614, 0.3301, 0.9971], ["Ga", 0.8327, 0.6664, 0.0008], ["Ga", 0.834, 0.1696, 0.0017], ["N", 0.165, 0.666, 0.0141], ["N", 0.3317, 0.0015, 0.0134], ["N", 0.164, 0.1673, 0.0146], ["N", 0.3315, 0.5, 0.0126], ["N", 0.4968, 0.8346, 0.0158], ["N", 0.5, 0.3358, 0.0144], ["N", 0.6671, 0.6681, 0.0153], ["N", 0.8351, 0.9998, 0.0147], ["N", 0.6655, 0.1679, 0.0144], ["N", 0.8333, 0.4962, 0.0118], ["N", 0.9988, 0.8326, 0.0154], ["N", 0.0021, 0.3365, 0.0145], ["Ga", 0.166, 0.666, 0.0582], ["Ga", 0.3331, 0.0002, 0.0583], ["Ga", 0.1661, 0.167, 0.0586], ["Ga", 0.3328, 0.4999, 0.0578], ["Ga", 0.499, 0.8335, 0.0593], ["Ga", 0.5006, 0.3338, 0.0584], ["Ga", 0.6669, 0.6667, 0.0591], ["Ga", 0.8344, 0.0002, 0.0587], ["Ga", 0.6664, 0.1673, 0.0585], ["Ga", 0.8336, 0.4986, 0.0573], ["Ga", 0.9999, 0.8336, 0.059], ["Ga", 0.0011, 0.3347, 0.0584], ["N", 0.0, 0.5, 0.0732], ["N", 0.1667, 0.8333, 0.0732], ["N", 0.0, 0.0, 0.0732], ["N", 0.1667, 0.3333, 0.0732], ["N", 0.3333, 0.6667, 0.0732], ["N", 0.3333, 0.1667, 0.0732], ["N", 0.5, 0.5, 0.0732], ["N", 0.6667, 0.8333, 0.0732], ["N", 0.5, 0.0, 0.0732], ["N", 0.6667, 0.3333, 0.0732], ["N", 0.8333, 0.6667, 0.0732], ["N", 0.8333, 0.1667, 0.0732], ["Ga", 0.0, 0.5, 0.1174], ["Ga", 0.1667, 0.8333, 0.1174], ["Ga", 0.0, 0.0, 0.1174], ["Ga", 0.1667, 0.3333, 0.1174], ["Ga", 0.3333, 0.6667, 0.1174], ["Ga", 0.3333, 0.1667, 0.1174], ["Ga", 0.5, 0.5, 0.1174], ["Ga", 0.6667, 0.8333, 0.1174], ["Ga", 0.5, 0.0, 0.1174], ["Ga", 0.6667, 0.3333, 0.1174], ["Ga", 0.8333, 0.6667, 0.1174], ["Ga", 0.8333, 0.1667, 0.1174], ["N", 0.1667, 0.6667, 0.1319], ["N", 0.3333, 1.0, 0.1319], ["N", 0.1667, 0.1667, 0.1319], ["N", 0.3333, 0.5, 0.1319], ["N", 0.5, 0.8333, 0.1319], ["N", 0.5, 0.3333, 0.1319], ["N", 0.6667, 0.6667, 0.1319], ["N", 0.8333, 1.0, 0.1319], ["N", 0.6667, 0.1667, 0.1319], ["N", 0.8333, 0.5, 0.1319], ["N", 0.0, 0.8333, 0.1319], ["N", 1.0, 0.3333, 0.1319], ["Ga", 0.1667, 0.6667, 0.1762], ["Ga", 0.3333, 1.0, 0.1762], ["Ga", 0.1667, 0.1667, 0.1762], ["Ga", 0.3333, 0.5, 0.1762], ["Ga", 0.5, 0.8333, 0.1762], ["Ga", 0.5, 0.3333, 0.1762], ["Ga", 0.6667, 0.6667, 0.1762], ["Ga", 0.8333, 1.0, 0.1762], ["Ga", 0.6667, 0.1667, 0.1762], ["Ga", 0.8333, 0.5, 0.1762], ["Ga", 0.0, 0.8333, 0.1762], ["Ga", 1.0, 0.3333, 0.1762], ["N", 0.0, 0.5, 0.1906], ["N", 0.1667, 0.8333, 0.1906], ["N", 0.0, 0.0, 0.1906], ["N", 0.1667, 0.3333, 0.1906], ["N", 0.3333, 0.6667, 0.1906], ["N", 0.3333, 0.1667, 0.1906], ["N", 0.5, 0.5, 0.1906], ["N", 0.6667, 0.8333, 0.1906], ["N", 0.5, 0.0, 0.1906], ["N", 0.6667, 0.3333, 0.1906], ["N", 0.8333, 0.6667, 0.1906], ["N", 0.8333, 0.1667, 0.1906], ["Ga", 0.0, 0.5, 0.2349], ["Ga", 0.1667, 0.8333, 0.2349], ["Ga", 0.0, 0.0, 0.2349], ["Ga", 0.1667, 0.3333, 0.2349], ["Ga", 0.3333, 0.6667, 0.2349], ["Ga", 0.3333, 0.1667, 0.2349], ["Ga", 0.5, 0.5, 0.2349], ["Ga", 0.6667, 0.8333, 0.2349], ["Ga", 0.5, 0.0, 0.2349], ["Ga", 0.6667, 0.3333, 0.2349], ["Ga", 0.8333, 0.6667, 0.2349], ["Ga", 0.8333, 0.1667, 0.2349], ["N", 0.1667, 0.6667, 0.2494], ["N", 0.3333, 1.0, 0.2494], ["N", 0.1667, 0.1667, 0.2494], ["N", 0.3333, 0.5, 0.2494], ["N", 0.5, 0.8333, 0.2494], ["N", 0.5, 0.3333, 0.2494], ["N", 0.6667, 0.6667, 0.2494], ["N", 0.8333, 1.0, 0.2494], ["N", 0.6667, 0.1667, 0.2494], ["N", 0.8333, 0.5, 0.2494], ["N", 0.0, 0.8333, 0.2494], ["N", 1.0, 0.3333, 0.2494], ["H", 0.3333, 1.0, 0.2724], ["H", 0.1667, 0.1667, 0.2724], ["H", 0.3333, 0.5, 0.2724], ["H", 0.5, 0.8333, 0.2724], ["H", 0.6667, 0.6667, 0.2724], ["H", 0.6667, 0.1667, 0.2724], ["H", 0.8333, 0.5, 0.2724], ["H", 0.0, 0.8333, 0.2724], ["H", 1.0, 0.3333, 0.2724], ["N", 0.5527, 0.219, 0.7361], ["O", 0.2836, 0.0839, 0.9078], ["Hf", 0.025, 0.4863, 0.7826], ["Nb", 0.4626, 0.3137, 0.7087], ["N", 0.3407, 0.1079, 0.8527], ["Hf", 0.1654, 0.1571, 0.9268], ["O", 0.8854, 0.3126, 0.9023], ["N", 0.9579, 0.7971, 0.7845], ["N", 0.0874, 0.9956, 0.8348], ["O", 0.6479, 0.8549, 0.9616], ["N", 0.305, 0.9505, 0.7879], ["Nb", 0.0268, 0.8456, 0.6936], ["O", 0.5335, 0.5316, 0.9592], ["O", 0.9831, 0.4772, 0.6782], ["O", 0.1342, 0.4955, 0.7334], ["O", 0.5006, 0.6938, 0.9081], ["N", 0.9645, 0.9652, 0.6783], ["N", 0.7796, 0.7885, 0.7304], ["N", 0.1972, 0.8194, 0.8477], ["Nb", 0.6644, 0.5512, 0.8319], ["O", 0.9785, 0.7105, 0.7285], ["N", 0.0688, 0.7485, 0.9019], ["N", 0.0065, 0.9881, 0.9556], ["O", 0.7261, 0.1935, 0.8537], ["O", 0.6156, 0.2965, 0.9568], ["Hf", 0.8199, 0.9755, 0.7097], ["O", 0.5625, 0.191, 0.8945], ["Hf", 0.6842, 0.3292, 0.7756], ["Hf", 0.5019, 0.9866, 0.7631], ["Nb", 0.9669, 0.813, 0.9306], ["O", 0.1449, 0.306, 0.9562], ["O", 0.1674, 0.7017, 0.7733], ["O", 0.2172, 0.3557, 0.9011], ["Hf", 0.1493, 0.2255, 0.7626], ["Nb", 0.7975, 0.6545, 0.7625], ["O", 0.3619, 0.8616, 0.9088], ["O", 0.8469, 0.322, 0.7236], ["O", 0.4758, 0.9644, 0.8365], ["Nb", 0.5722, 0.7815, 0.8221], ["Nb", 0.5292, 0.145, 0.8452], ["O", 0.5008, 0.2093, 0.8064], ["N", 0.5226, 0.5954, 0.8423], ["O", 0.6827, 0.986, 0.9091], ["Nb", 0.1299, 0.8634, 0.7613], ["O", 0.35, 0.6927, 0.6745], ["Hf", 0.8249, 0.0021, 0.9409], ["Hf", 0.8503, 0.5055, 0.7084], ["O", 0.3205, 0.3058, 0.7341], ["N", 0.7486, 0.9404, 0.84], ["Nb", 0.0867, 0.6324, 0.8674], ["O", 0.1604, 0.8374, 0.6712], ["Hf", 0.4641, 0.1436, 0.9345], ["Nb", 0.28, 0.1123, 0.8098], ["Nb", 0.1779, 0.6849, 0.9344], ["O", 0.859, 0.6606, 0.6766], ["Nb", 0.0008, 0.3121, 0.6994], ["Nb", 0.3031, 0.6353, 0.7498], ["Hf", 0.8291, 0.1109, 0.8745], ["O", 0.2656, 0.5426, 0.785], ["Nb", 0.6296, 0.5963, 0.9237], ["N", 0.0507, 0.504, 0.9531], ["Hf", 0.86, 0.1742, 0.8071], ["O", 0.4973, 0.0055, 0.9578], ["O", 0.9741, 0.1521, 0.9108], ["O", 0.3767, 0.7015, 0.8451], ["O", 0.1495, 0.3483, 0.6749], ["N", 0.3441, 0.7137, 0.9573], ["O", 0.839, 0.681, 0.9594], ["O", 0.7434, 0.5206, 0.9124], ["N", 0.5134, 0.484, 0.6806], ["O", 0.0345, 0.9685, 0.8986], ["O", 0.1141, 0.5829, 0.8245], ["Hf", 0.6651, 0.1698, 0.7031], ["O", 0.3557, 0.8271, 0.7317], ["O", 0.3675, 0.1899, 0.6782], ["O", 0.6314, 0.3848, 0.8524], ["N", 0.5121, 0.0089, 0.6748], ["O", 0.0, 0.1674, 0.7272], ["O", 0.0283, 0.3037, 0.7807], ["O", 0.9211, 0.0404, 0.789], ["O", 0.6727, 0.1246, 0.7848], ["O", 0.4608, 0.644, 0.7292], ["O", 0.6702, 0.5162, 0.7246], ["O", 0.3209, 0.1799, 0.9588], ["O", 0.6802, 0.3418, 0.6788], ["O", 0.6922, 0.7503, 0.7961], ["Nb", 0.8984, 0.8997, 0.8181], ["Nb", 0.6108, 0.6538, 0.7052], ["N", 0.1721, 0.56, 0.8978], ["O", 0.8492, 0.3587, 0.8046], ["O", 0.4944, 0.4723, 0.8968], ["O", 0.1533, 0.0528, 0.7729], ["N", 0.6492, 0.8182, 0.6799], ["Nb", 0.1718, 0.9579, 0.871], ["Hf", 0.3745, 0.5462, 0.8789], ["Hf", 0.7473, 0.3741, 0.8883], ["O", 0.8493, 0.1684, 0.9609], ["O", 0.1643, 0.9587, 0.7242], ["O", 0.972, 0.2129, 0.8445], ["N", 0.8615, 0.5067, 0.7584], ["N", 0.4655, 0.8131, 0.7884], ["N", 0.8432, 0.1632, 0.6786], ["Nb", 0.4797, 0.8519, 0.6962], ["O", 0.2802, 0.2752, 0.8003], ["O", 0.1278, 0.8081, 0.9585], ["O", 0.7853, 0.7922, 0.9163], ["Nb", 0.2899, 0.7734, 0.8147], ["Nb", 0.4941, 0.8462, 0.93], ["Nb", 0.0603, 0.3697, 0.9229], ["N", 0.6614, 0.5003, 0.7904], ["N", 0.6367, 0.9891, 0.7267], ["O", 0.901, 0.5174, 0.8619], ["O", 0.829, 0.7195, 0.8422]]}, "definitions": "The barrier for holes is the channel's valence edge less the insulator's, and that for electrons is the insulator's conduction edge less the channel's. By our own rule, the glass's valence edge passes over one filled level for every 20 anions, which in oxides usually puts it 0.2 to 0.7 eV under the highest, and with nitrogen can put it further. Its conduction edge passes over up to as many empty levels that are spread over fewer than ten atoms.", "run_times": ["r²SCAN and HSE06 on the channel's crystal (4 atoms): 11 s on 16 vCPUs (Intel Xeon).", "melt, quench and vibrations of the glass with PET-MAD, 6 runs (105 atoms): 1,470 to 2,579 s each on 4 vCPUs (AMD EPYC).", "r²SCAN relaxation of the glass in the DFT code, 6 runs (105 atoms): 339 to 1,140 s each on 16 vCPUs (AMD EPYC, Intel Xeon).", "levels of the glass in the DFT code, once with HSE06 and twice with dielectric-dependent PBE0, 6 runs (105 atoms): 449 to 666 s each on 16 vCPUs (AMD EPYC, Intel Xeon).", "melt and quench of the insulator on the channel with PET-MAD, 10 runs (281 atoms): 841 to 1,928 s each on 16 vCPUs (AMD EPYC, Intel Xeon).", "r²SCAN relaxation of the stack in the DFT code, 10 runs (371 atoms): 485 to 1,238 s each on 16 vCPUs (AMD EPYC, Intel Xeon)."]}